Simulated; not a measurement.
{"material": "amorphous Sc₂O₃ on Si", "family": "amorphous oxides melted in DFT on cubic channels", "design": {"channel": "Si", "host": "Sc", "guest": null, "share": 0.4, "nitrogen": 0}, "what": "band alignment of amorphous Sc₂O₃ and Si(001), as the mean of 4 stacks", "method": "A stack is periodic, with two abrupt interfaces on Si(001), and has no native oxide, interlayer, hydrogen or fixed charge. The insulator has just enough extra anions to take the electrons of the faces' cut bonds. The insulator was first melted and quenched between the faces by the learned potential PET-MAD. It was melted again by Langevin dynamics in r²SCAN (420 eV, Γ point, steps of 3 fs, every mass set to 25 u), for 3.6 ps at 4500 K, and cooled over 8.1 ps. The channel was held as the potential had left it, and its outer three planes were freed below 1100 K. Then r²SCAN relaxed it for up to about eight steps at one k-point, with the channel's inner planes held, and lined up the two sides by the potentials at their atoms. The insulator's edges are medians over 6 cells of the glass alone, which PET-MAD quenched and r²SCAN relaxed. They are from PBE0 with 1/ε∞ of exact exchange, in one snapshot of PET-MAD's zero-point and 300 K vibrations. The channel's edges are HSE06's at r²SCAN's lattice, with the valence edge raised as spin–orbit coupling raises r²SCAN's. The code is our DFT code, but for the channel's lattice and spin–orbit shift and the glass's ε∞, which are VASP's. The optical permittivity is from r²SCAN in VASP.", "check_against_measurements": {"summary": "This method failed its check, on eight pairs whose measured values were already known, all by internal photoemission in one group. The insulator's conduction edge over the channel's valence edge was 0.46 eV off about its mean miss (root mean square), where 0.35 was asked. The same stacks gave about 0.6 without the DFT melt, and one value for every pair would give 0.22. The edge lay 0.4 eV too low on silicon, on average, with ZrO₂'s 0.9 eV too low, and 0.4 eV too high on Ge and GaAs. Barriers for holes weren't scored. The channel's gap, which the barrier for electrons subtracts, is unchecked, as are the density, the permittivity and the bonds.", "properties": {}}, "caveats": ["The channel's faces keep much of the shape that the potential gave them. In trials, about three quarters of silicon's bonds to the insulator outlasted the DFT melt, and a third of Ge's and GaAs's. A silica-rich glass may melt only in part, as half or more of a silica layer's bonds outlasted it too.", "A stack has a gap if r²SCAN gives it over 0.3 eV at its one k-point. The others are averaged in, and the mean is unsound if they are the majority.", "By our own rule, a cell is partly crystallised if its cations' strongest Bragg peak is over half a perfect crystal's. Glassy ones have 0.15 to 0.4 of it, and some lie between.", "The hybrid's gaps of these glasses can miss those of real films by about 2 eV either way. Silica's is 9.9 eV against a measured 8.9 (Afanas'ev and Stesmans, 2000)."], "against_photoemission": "In this design's mean, the insulator's conduction edge over the channel's valence edge is 0.57 eV below one group's measured value, and the barrier for holes is 0.70 eV above what follows from that group's gap of the insulator. Without the DFT melt, the insulator's conduction edge over the channel's valence edge is 0.62 eV below one group's measured value, and the barrier for holes is 0.74 eV above what follows from that group's gap of the insulator.", "percent_of_stacks_with_a_gap": 100.0, "channel_gap_ev": 1.117, "values": {"electron_barrier_ev": 1.412, "hole_barrier_ev": 3.248, "insulator_gap_ev": 5.777}, "standard_errors_of_sampling": {"electron_barrier_ev": 0.071, "hole_barrier_ev": 0.086, "insulator_gap_ev": 0.094}, "standard_deviation_between_stacks_ev": 0.096, "with_the_glass_edges_from": {"r2scan": {"electron_barrier_ev": 0.815, "hole_barrier_ev": 2.313}, "hse06": {"electron_barrier_ev": 1.287, "hole_barrier_ev": 2.973}, "dielectric_dependent_pbe0_at_rest": {"electron_barrier_ev": 1.623, "hole_barrier_ev": 3.336}}, "partly_crystallised_but_counted_with_the_rest": {"stacks": "0 of 4", "cells_of_the_glass": "0 of 6"}, "without_the_dft_melt": {"electron_barrier_ev": 1.366, "hole_barrier_ev": 3.294}, "definitions": "The barrier for holes is the channel's valence edge less the insulator's, and that for electrons is the insulator's conduction edge less the channel's. By our own rule, the glass's valence edge passes over one filled level for every 20 anions, which in oxides usually puts it 0.2 to 0.7 eV under the highest, and with nitrogen can put it further. Its conduction edge passes over up to as many empty levels that are spread over fewer than ten atoms.", "run_times": ["r²SCAN and HSE06 on the channel's crystal in our DFT code (8 atoms): 26 s on 16 vCPUs (Intel Xeon).", "melt, quench and vibrations of the glass with PET-MAD, 6 runs (105 atoms): 959 to 2,937 s each on 4 vCPUs (AMD EPYC, Intel Xeon).", "r²SCAN relaxation of the glass in our DFT code, 6 runs (105 atoms): 75 to 466 s each on 16 vCPUs (AMD EPYC, Intel Xeon).", "levels of the glass in our DFT code, once with HSE06 and twice with dielectric-dependent PBE0, 6 runs (105 atoms): 253 to 497 s each on 16 vCPUs (AMD EPYC).", "melt and quench of the insulator on the channel with PET-MAD, 4 runs (219 atoms): 608 to 1,279 s each on 16 vCPUs (AMD EPYC, Intel Xeon).", "r²SCAN dynamics of the stack in our DFT code, 156 runs (219 atoms): 483 to 2,790 s each on 16 vCPUs (AMD EPYC, Intel Xeon).", "r²SCAN relaxation of the stack in our DFT code, 8 runs (219 atoms): 92 to 336 s each on 16 vCPUs (AMD EPYC)."]}